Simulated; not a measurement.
{"step": "Mo(NH)Cl3* → Mo(NH)Cl2* + Cl*", "face": "β-Mo₂N(001)", "about": "Part of a network of reactions for the thermal atomic layer deposition of Mo2N on itself. The slab was cut from the crystal at rev-vdW-DF2's lattice (a = 4.244, c = 7.987 Å), and is 10.3 Å thick, with its lowest 67% of atoms held and Mo and N outermost. In rev-vdW-DF2 it had the lowest surface energy of 12 endings with the film's own formula, of 8 low-index faces that aren't polar, each in its smallest cell. In rev-vdW-DF2's tests of this slab with Cl, CO and an adatom, a finer k-mesh than the energies' moved an energy of adsorption by up to 0.03 eV (1.3%), a wider cell (where the site was the same) by 0.01 eV (0.4%), and more held layers by 0.01 eV (0.6%), where the percentages are of those energies' mean size. In rev-vdW-DF2 3.5% of the bulk crystal's phonon modes are imaginary, down to 125i cm⁻¹, so it may distort, though this slab didn't. By that functional's static energies this ending would take up more N wherever the film is stable, so a lone fragment here binds to a face that would probably be partly covered. Vibrations are taken on a rigid slab, so by the reduced mass the stretch of a bond to one of its N, other than H's, can be a quarter or more too low. The film is taken to be this form of the crystal, though it may grow in another, or be amorphous.", "method": "Plane-wave PAW DFT in our DFT code. rev-vdW-DF2 made the structures and vibrations, from starts that learned potentials proposed, and r²SCAN+rVV10, optB88-vdW and RPBE are single points on those structures. optB88-vdW is close kin to rev-vdW-DF2, so their agreement shows little, and RPBE has no dispersion, so it binds large fragments too weakly. A star marks what is adsorbed. Each fragment is alone in its cell on a clean face, where a film that grows is crowded and rough. Energies are electronic, with no zero-point energy unless they say so. The slab is Mo72N36, with its lowest 72 atoms held, in a cell of 1.08 nm² by 25 Å, with a dipole correction. Its k-mesh is 2×2 shifted for structures and 3×3 shifted for energies, which are extrapolated from a Gaussian smearing of 0.2 eV. Each energy had a search for lower electronic states. rev-vdW-DF2's also tested for a magnet, and the other methods have spin only where it found one. Wavenumbers are with the slab held still, so by the reduced mass the stretch of a bond to one of its atoms is too low, by up to about half where that atom is much the lighter. Reactants and products are each at their lowest found, and apart, from runs that aren't among those timed here. Atoms count as bonded within 1.22 times the sum of their covalent radii plus 0.1 Å, and hollows of different stacking aren't told apart.", "search": "The learned potential PET-MAD began 18 scans and 40 guesses with the bonds half made, and refined the lowest, which it also tried at 24 other places. Another learned potential climbed from 32 copies of the lowest tops. DFT tried 3 of the lowest paths, and a lower one may exist. Moves between sites and conformers are taken to be faster than the step. One calculator jumped between all these structures, which is the likely cause of any warning on its trajectory's energy.", "known_errors": ["Against 15 barriers of small molecules on Ru, Rh, Ir and NiAl, derived from measurements (three are those of functionals that match molecular beams, one of them RPBE), the mean absolute error was 0.41 eV (46% of the mean size) in rev-vdW-DF2, 0.50 (55%) in r²SCAN+rVV10, 0.35 (39%) in optB88-vdW and 0.16 (18%) in RPBE. On average rev-vdW-DF2 put the 7 from the gas 0.56 eV (77%) too low, the 5 splittings on the surface 0.29 eV (31%) too low and the 3 recombinations 0.28 eV (22%) too high. In rev-vdW-DF2, 29 differences between them of over 0.2 eV (0.87 on average) were 58% off, and 86% had the right sign. So rev-vdW-DF2 missed our pass mark (0.2 eV and 25%, with differences under 50% off and 85% right in sign). RPBE met it. Trends between faces are barely tested. No measured case had a halogen, a precursor or a large ligand, or was on Mo or a silicide.", "In all 26 whole reactions that were checked against tabulated enthalpies (of metal halides, carbonyls and RuO₄), all four methods put the way from the gaseous precursor to the film too far uphill, by a mean 1.6 to 1.9 eV a molecule (47% to 57% of the mean size). Their spread doesn't show this error, and how it's shared among the steps is unknown.", "A random 162 steps were searched again on PET-MAD alone, about three times as hard and from another seed. In rev-vdW-DF2 its top was over 0.1 eV lower (about 14% of a typical barrier) in 24, and that much higher in 11. Only 10 of the lower ones were converged saddles that lead to the products, and those were at most 0.5 eV lower.", "As a test of the program alone, VASP made r²SCAN+rVV10 single points on the same structures for 1099 steps of smaller fragments without spin. Its barriers differed from our DFT code's by a mean 0.004 eV (0.6% of their mean size), and by at most 0.03."], "outcome": "The top is a saddle that was converged on DFT's forces, with a negative curvature along its mode. DFT relaxations from its two sides gave the structures before and after it. Those could stop at 0.05 eV/Å, so either may be a shelf and no true minimum.", "top_above_the_reactants_eV": {"rev-vdW-DF2": 0.47, "r²SCAN+rVV10": 0.46, "optB88-vdW": 0.45, "RPBE": 0.46, "range": "0.02 eV, 4% of their mean size (0.02 eV without RPBE)"}, "reaction_energy_eV": {"rev-vdW-DF2": 0.19, "r²SCAN+rVV10": 0.14, "optB88-vdW": 0.19, "RPBE": 0.2, "range": "0.06 eV, 33% of their mean size (0.05 eV without RPBE)", "signs": "agree"}, "rates": {"about": "By transition-state theory, at kT/h over the highest in free energy of the top and the two sides, with no tunnelling, diffusion or count of equivalent paths. Where two fragments meet, a constant is per site, and is to be multiplied by both coverages. The adsorbate's atoms vibrate harmonically on a rigid slab, with imaginary modes and those under 50 cm⁻¹ raised to that, which understates the entropy of what is loosely bound.", "°C": [200, 300, 400], "forward": {"rev-vdW-DF2_zero_point_change_to_the_top_eV": -0.02, "rev-vdW-DF2_prefactor_over_the_top_at_300_°C_per_s": "8.3e+12", "log10_rate_constant_per_s": {"rev-vdW-DF2": [8.1, 9.0, 9.6], "r²SCAN+rVV10": [8.2, 9.1, 9.7], "optB88-vdW": [8.4, 9.2, 9.8], "RPBE": [8.2, 9.1, 9.7], "range": [0.3, 0.2, 0.2], "range_without_RPBE": [0.3, 0.2, 0.2]}}, "backward": {"rev-vdW-DF2_zero_point_change_to_the_top_eV": 0.01, "rev-vdW-DF2_prefactor_over_the_top_at_300_°C_per_s": "1.1e+12", "log10_rate_constant_per_s": {"rev-vdW-DF2": [9.0, 9.5, 9.9], "r²SCAN+rVV10": [8.6, 9.2, 9.6], "optB88-vdW": [9.2, 9.7, 10.0], "RPBE": [9.2, 9.7, 10.0], "range": [0.6, 0.5, 0.4], "range_without_RPBE": [0.6, 0.5, 0.4]}}}, "in_rev-vdW-DF2": {"apart": {"Mo(NH)Cl3*": "Mo to 4 Mo; Cl to 1 Mo (×3); N to 1 Mo", "Mo(NH)Cl2*": "Mo to 4 Mo; Cl to 1 Mo (×2); N to 1 Mo", "Cl*": "Cl to 2 Mo"}, "along_the_path": {"before": {"eV_against_the_top_on_the_structures_mesh": -0.48, "parting_Mo1–Cl2_Å": 2.49, "bonded": "Mo to 4 Mo; Cl to 1 Mo (×3); N to 1 Mo"}, "top": {"eV_against_the_top_on_the_structures_mesh": 0.0, "parting_Mo1–Cl2_Å": 3.35, "bonded": "Mo to 4 Mo; Cl to 2 Mo; Cl to 1 Mo (×2); N to 1 Mo"}, "after": {"eV_against_the_top_on_the_structures_mesh": -0.03, "parting_Mo1–Cl2_Å": 3.82, "bonded": "Mo to 4 Mo; Cl to 2 Mo; Cl to 1 Mo (×2); N to 1 Mo"}}, "at_the_top": {"bonds_to_the_slab_Å": {"Mo1–Mo(s)": [2.8, 2.85, 2.91, 3.07], "Cl2–Mo(s)": [2.49, 2.83], "Cl3–Mo(s)": [2.5], "Cl4–Mo(s)": [2.53], "N5–Mo(s)": [2.02]}, "own_bonds_Å": {"Mo1–Cl3": 2.39, "Mo1–Cl4": 2.39, "Mo1–N5": 1.84, "N5–H6": 1.03}, "bader_charge_e": -1.4, "bader_charges_e": {"Mo1": 1.08, "Cl2": -0.62, "Cl3": -0.57, "Cl4": -0.58, "N5": -1.09, "H6": 0.38}, "work_function_eV": {"clean": 4.15, "with_it": 4.17}, "d_band_centre_of_the_bonded_atoms_when_clean_eV": -0.31, "largest_move_of_a_slab_atom_Å": 0.26, "wavenumbers_cm-1": "79i 76 86 101 108 125 167 186 191 236 242 285 325 430 482 697 785 3314", "structure_Å": "Mo1 0.00 0.00 1.78; Cl2 -2.64 -2.07 1.87; Cl3 -1.85 1.43 2.25; Cl4 1.34 -1.91 2.31; N5 1.35 1.25 1.80; H6 1.84 1.67 2.60; Mo(s) 1.44 1.34 -0.21; Mo(s) -1.56 -1.59 -0.32; Mo(s) 1.39 -1.60 -0.20; Mo(s) -1.45 1.40 -0.22; Mo(s) -4.49 -1.69 -0.24"}}, "doubts": ["Some of these results are doubtful; see the notes after them."], "notes_on_the_results": {"doubts": ["Mo(NH)Cl3* had the program's warning on its electronic state: density in vacuum.", "The top had the program's warning on its electronic state: density in vacuum."]}, "run_times": ["a search for a fragment's poses with the learned potential PET-MAD (114 atoms): 699 s on 16 vCPUs (AMD EPYC).", "a search for a step's saddles with the learned potential PET-MAD (114 atoms): 872 s on 16 vCPUs (AMD EPYC).", "rev-vdW-DF2 search for a saddle and its ends in our DFT code, with the learned potential PET-MAD choosing the steps (114 atoms): 3,350 s on 16 vCPUs (Intel Xeon).", "rev-vdW-DF2 relaxation of a slab in our DFT code (108 atoms): 56 s on 16 vCPUs (AMD EPYC).", "rev-vdW-DF2 single point on a slab in our DFT code, with a search for lower electronic states, 3 runs (108 to 114 atoms): 35 to 671 s each on 16 vCPUs (AMD EPYC, Intel Xeon).", "r²SCAN+rVV10 single point on a slab in our DFT code, with a search for lower electronic states, 2 runs (108 to 114 atoms): 332 to 334 s each on 16 vCPUs (AMD EPYC, Intel Xeon).", "optB88-vdW single point on a slab in our DFT code, with a search for lower electronic states, 2 runs (108 to 114 atoms): 146 to 247 s each on 16 vCPUs (Intel Xeon).", "RPBE single point on a slab in our DFT code, with a search for lower electronic states, 2 runs (108 to 114 atoms): 85 to 180 s each on 16 vCPUs (Intel Xeon).", "searches for saddles and their ends with a learned potential, and not DFT (114 atoms): 17 s on one shared H100.", "rev-vdW-DF2 force constants of an adsorbate by finite differences in our DFT code (114 atoms): 1,040 s on 16 vCPUs (Intel Xeon)."]}